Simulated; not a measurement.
{"subject": "Diffusion of one W adatom on monolayer WS₂ under 3% of biaxial tension", "series": ["Adatoms on monolayer WS₂ under 3% of biaxial tension, in which the adatom changes", "W adatoms on monolayer WS₂, under strain, in which the biaxial strain changes"], "substrate": "The cell has W₁₆S₃₂ and one adatom, in 13.06 × 13.06 Å at 60°, and is 18.6 Å high. The sheet is free-standing, with no atom held, and its unstrained r²SCAN+rVV10 lattice constant is 3.170 Å. The clean slab was relaxed in each semilocal method, also from one random shake, which found nothing lower by over 0.02 eV.", "method": {"r²SCAN+rVV10": "Plane-wave PAW in the DFT code, with a cutoff of 450 eV (the middle of a smooth one), 2 × 2 k-points centred on Γ, Gaussian smearing of 0.01 eV extrapolated to zero, and a dipole correction. Spin is collinear, with a free moment. Each site and saddle is converged to 0.03 eV/Å on DFT's own forces, and each saddle's DFT curvature along its path is negative or nearly zero, unless a doubt says otherwise. Forces had an SCF tolerance of 1e-6 eV an atom, which is looser than the default. Each energy had the default, and the program's search for lower electronic states.", "rev-vdW-DF2": "Converged in the same way at its own lattice constant (+0.1%), with a cutoff of 420 eV. Its points began at r²SCAN+rVV10's, and it had no search of its own for other sites or paths.", "PBEsol": "Converged in the same way at its own lattice constant (-0.8%), with a cutoff of 420 eV. Its points began at r²SCAN+rVV10's, and it had no search of its own for other sites or paths.", "HSE06+D3(BJ)": "Single points on r²SCAN+rVV10's structures, at 420 eV, with the search for lower electronic states. D3 has its published weights, under which its coefficients can jump along a path, so the barriers are HSE06's without it. Only each route's highest saddle was repeated.", "search": "The learned potential PET-MAD-S v1.6.0 and then PET-OMat-S v1.0.0, corrected to this case's 12 r²SCAN+rVV10 points, proposed the structures. From 6 unlike places it found 4 sites and traced 4 paths between sites. Exchange with the surface's atoms isn't covered. Every energy here is DFT's, but which sites a saddle joins, and the stability of each point in other directions, rest on that corrected potential.", "left_out": "The energies have no zero-point or thermal part, and no spin–orbit coupling. The cell is neutral, and the surface has no defects but those named."}, "known_errors": ["Against 87 measured barriers on flat faces, mostly of metals, r²SCAN+rVV10's median error is 26% (0.08 eV), more often too high than too low, which misses our mark of 20%. Between cases that share an adatom or a substrate and differ by over 0.1 eV, it has the right order in 169 of 186 pairs, with a mean error of 47% of the mean difference. The measurements have errors too, and those of different laboratories sometimes differ severalfold. Only 9 of them aren't on metals (Ge(001), Si(001), TiO2(110), graphene), and there the median error is 31% (0.09 eV), or 26% in PBEsol.", "Against 26 measured adsorption energies of metal atoms, nearly all on metals, r²SCAN+rVV10's median error is 26% (0.53 eV; always guessing the measured median gives 15%), and it binds too strongly in 21. That misses our mark of 10%.", "A harder search from other starts, begun on another potential, was made for 10 random cases of this sort. It changed 1 of 8 barriers by over 0.03 eV (+0.03 eV), and 1 more had a value in only one of the searches. Rearranged structures are only met by chance, and it met one over 0.1 eV below the usual search's lowest in none of those cases. In one its lowest site was 0.4 eV (15%) higher.", "In 5 random cases on sheets, a wider cell changed barriers by a mean of 0.01 eV (2% of their mean size) and at most 0.02 eV, and adsorption energies by a mean of 0.03 eV (1% of their mean size) and at most 0.08 eV. In 1 case the larger cell gave no barrier."], "meanings": "An adsorption energy is from the clean slab and the free atom, and is negative where the atom binds. A barrier for hopping is the highest saddle on the lowest route that was found from the adatom's lowest site to a copy of it, less that site's energy. A structure counts as rearranged, and not as a site, if an atom of the slab has left its place, or if the adatom lies over 2 Å below where it would touch the slab from above (by covalent radii).", "doubts": ["Some of these results are doubtful; see the notes after them."], "energies_eV": {"adsorption energy": {"r²SCAN+rVV10": -2.479, "rev-vdW-DF2": -3.136, "PBEsol": -3.43, "HSE06+D3(BJ)": -2.626}, "adsorption energy in the rearranged structure": {"r²SCAN+rVV10": -3.659}}, "not_found": ["r²SCAN+rVV10 has no barrier for hopping in the easiest direction, as the paths that were tried lead down into a rearranged structure."], "agreement_between_methods": ["The adsorption energy spans 0.951 eV among these 4 methods, or 33% of their mean size.", "They agree on the sign of each energy that more than one of them gives."], "sites_and_saddles_in_r²SCAN+rVV10": {"lowest site": {"nearest_neighbours_A": "2 S at 2.31, 1 W at 2.35", "height_over_the_clean_slab's_outermost_atom_A": -0.04, "most_displaced_atom_of_the_slab": "S, by 0.75 Å", "adatom's_Bader_charge_e": 0.9, "adatom's_Hirshfeld_moment_muB": 0.0, "highest_filled_and_lowest_empty_level_at_the_sampled_k_points_from_the_vacuum_eV": {"r²SCAN+rVV10": [-5.16, -4.4], "HSE06+D3(BJ)": [-5.42, -4.17]}, "atoms_around_the_adatom_A": "W 0.00 0.00 0.00; S 2.27 0.11 0.40; S -2.27 0.11 0.40; W 0.00 -1.06 -2.10; S 0.00 -2.55 -0.21; S 0.00 2.55 0.22; W -1.85 1.79 -1.31; W 1.85 1.79 -1.31; S 1.84 0.03 -3.06; S -1.84 0.03 -3.06; S 0.00 2.61 -2.80; W -3.39 -1.02 -1.49; W 3.39 -1.02 -1.49"}, "rearranged structure": {"energy_over_the_lowest_site_eV": -1.18, "nearest_neighbours_A": "1 S at 2.14, 3 W at 2.57", "height_over_the_clean_slab's_outermost_atom_A": -0.15, "most_displaced_atom_of_the_slab": "S, by 1.99 Å, with its neighbours 1 W at 2.14 Å", "adatom's_Bader_charge_e": 0.92, "adatom's_Hirshfeld_moment_muB": 0.0, "highest_filled_and_lowest_empty_level_at_the_sampled_k_points_from_the_vacuum_eV": {"r²SCAN+rVV10": [-6.03, -4.82]}, "atoms_around_the_adatom_A": "W 0.00 0.00 0.00; S 0.00 0.00 2.14; W 0.00 2.12 -1.44; W -1.84 -1.06 -1.44; W 1.84 -1.06 -1.44; S 0.00 0.00 -2.71; S -1.65 2.89 0.12; S 1.65 2.89 0.12; S -3.32 -0.02 0.12; S 3.32 -0.02 0.12; S -1.68 -2.87 0.12; S 1.68 -2.87 0.12; W -3.26 1.88 -1.41; W 3.26 1.88 -1.41; W 0.00 -3.77 -1.41"}}, "clean_surface": {"band_edges_on_a_Γ_centred_3x3_mesh_from_the_vacuum_eV": {"r²SCAN+rVV10": [-5.75, -4.52], "HSE06+D3(BJ)": [-5.95, -4.36]}, "the_same_at_the_k_points_of_the_adatom's_runs,_which_can_miss_the_edges": {"r²SCAN+rVV10": [-5.75, -4.23], "HSE06+D3(BJ)": [-5.95, -4.04]}}, "free_atom": {"moment_muB": {"r²SCAN+rVV10": 6.0, "rev-vdW-DF2": 6.0, "PBEsol": 6.0, "HSE06+D3(BJ)": 6.0}, "note": "Each is that method's lowest state, while the real atom has 4 unpaired electrons (by ASE's table)."}, "notes_on_the_results": {"doubts": ["The search met a structure in which the atom has gone beneath the surface, or displaced or reacted with its atoms, and which is 1.18 eV lower in r²SCAN+rVV10. So any barriers are those of a metastable adatom, and the barrier to that structure, which wasn't calculated, may be lower."]}, "run_times": ["r²SCAN+rVV10 scan of a sheet's lattice constant in the DFT code (3 atoms): 13 s on 8 vCPUs (AMD EPYC).", "r²SCAN+rVV10 relaxation of a clean slab (48 atoms): 110 s on 16 vCPUs (AMD EPYC).", "search for sites and paths on the learned potential PET-MAD-S v1.6.0 (49 atoms): 163 s on 8 vCPUs (Intel Xeon).", "r²SCAN+rVV10 single points that steer the search in the DFT code, 4 runs (49 atoms): 126 to 390 s each on 16 vCPUs (AMD EPYC 9755, Intel Xeon, Intel Xeon 6975P-C).", "search for sites and paths on the learned potential PET-OMat-S v1.0.0, corrected to the DFT points so far, 3 runs (49 atoms): 71 to 279 s each on 8 vCPUs (AMD EPYC, Intel Xeon).", "r²SCAN+rVV10 points that settle a minimum, and its search for lower states, in the DFT code, 2 runs (49 atoms): 234 to 295 s each on 16 vCPUs (AMD EPYC, Intel Xeon).", "r²SCAN+rVV10 single point of a clean slab, with the search for lower states, in the DFT code (48 atoms): 198 s on 16 vCPUs (Intel Xeon).", "r²SCAN+rVV10 states of a free atom in the DFT code (1 atoms): 31 s on 8 vCPUs (AMD EPYC).", "r²SCAN+rVV10 single point of a clean slab, for its band edges, in the DFT code (48 atoms): 8 s on one H100.", "rev-vdW-DF2 scan of a sheet's lattice constant in the DFT code (3 atoms): 23 s on 8 vCPUs (AMD EPYC).", "rev-vdW-DF2 relaxation of a clean slab, 2 runs (48 atoms): 14 to 92 s each on 16 vCPUs (AMD EPYC, AMD EPYC 9755).", "rev-vdW-DF2 single point of a clean slab, with the search for lower states, in the DFT code (48 atoms): 46 s on 16 vCPUs (AMD EPYC).", "rev-vdW-DF2 states of a free atom in the DFT code (1 atoms): 30 s on 8 vCPUs (AMD EPYC).", "rev-vdW-DF2 points that settle a minimum, and its search for lower states, in the DFT code (49 atoms): 379 s on 16 vCPUs (Intel Xeon).", "PBEsol scan of a sheet's lattice constant in the DFT code (3 atoms): 12 s on 8 vCPUs (AMD EPYC).", "PBEsol relaxation of a clean slab, 2 runs (48 atoms): 10 to 62 s each on 16 vCPUs (AMD EPYC, AMD EPYC 9755).", "PBEsol single point of a clean slab, with the search for lower states, in the DFT code (48 atoms): 61 s on 16 vCPUs (Intel Xeon).", "PBEsol states of a free atom in the DFT code (1 atoms): 13 s on 8 vCPUs (AMD EPYC).", "PBEsol points that settle a minimum, and its search for lower states, in the DFT code (49 atoms): 112 s on 16 vCPUs (Intel Xeon).", "HSE06+D3(BJ) single point of a clean slab, with the search for lower states, in the DFT code (48 atoms): 33 s on one H100.", "HSE06+D3(BJ) states of a free atom in the DFT code (1 atoms): 27 s on 8 vCPUs (AMD EPYC).", "HSE06+D3(BJ) single point of a clean slab, for its band edges, in the DFT code (48 atoms): 16 s on one H100.", "HSE06+D3(BJ) single points, with the search for lower states, in the DFT code (49 atoms): 25 s on one H100."]}